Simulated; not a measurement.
{"formula": "La3Rh2Zn9", "space_group": "Immm", "property": "plasma frequency and Fermi velocity", "method": {"name": "r²SCAN", "program": "The DFT code and BoltzTraP2 26.3.1", "known_error": "In our tests on 28 metals, its plasma frequencies missed the measured ones by 13% in the median and were mostly too high, most of all in the magnets Fe and FeSn, at 1.7 and 2.6 times the measured."}, "notes": ["BoltzTraP2 interpolated the bands from 2392 irreducible k-points. The sums over the Fermi surface are at 300 K, without spin–orbit coupling. The plasma frequency is Drude's, unscreened. All electrons are taken to have one mean free path λ, which isn't calculated. Correlations that make electrons heavier are left out."], "values": {"plasma_frequency_eV": 3.39, "rms_fermi_velocity_1e5_m_per_s": 4.17, "resistivity_times_mean_free_path_1e-16_ohm_m2": 19.2, "lowest_plasma_frequency_eV": 2.62, "highest_plasma_frequency_eV": 3.99, "resistivity_times_mean_free_path_along_best_axis_1e-16_ohm_m2": 14.3, "resistivity_times_mean_free_path_along_worst_axis_1e-16_ohm_m2": 29.3}, "structure": {"cell": {"a": 4.429, "b": 9.325, "c": 12.763}, "sites": [["La", "2a", 0, 0, 0], ["La", "4i", 0, 0, 0.3058], ["Rh", "4h", 0, 0.186, 0.5], ["Zn", "2d", 0.5, 0, 0.5], ["Zn", "8l", 0, 0.2838, 0.1202], ["Zn", "8l", 0, 0.3535, 0.3396]], "relaxed_in": "r²SCAN", "starting_structure": "a calculated one from the Alexandria database"}, "ground_state": {"method": "r²SCAN", "program": "dft", "energy_above_hull_meV_per_atom": 65, "magnetic_order": "none"}, "notes_on_the_results": {"notes": ["The plasma frequency is 3.99 eV along a, 3.41 along c and 2.62 along b, with a root mean square of 3.39. On their own k-mesh, these sums have 0.48 states per eV and atom at the Fermi level.", "The resistivity times λ is 14.3 × 10⁻¹⁶ Ω m² along a, 19.1 along c and 29.3 along b, with a harmonic mean of 19.2."]}, "run_times": {"this_property": ["r²SCAN single point with band energies, 10 runs (14 atoms, 189 k-points): from 12 s (bands at 54 k-points) to 2.0 min (bands at 1,196 k-points) on 16 vCPUs, summing to 6.8 min.", "BoltzTraP2, band interpolation and Boltzmann transport, 5 runs (14 atoms): from 4 s (7 bands, 54 irreducible k-points) to 35 s (8 bands, 2,392 irreducible k-points) on 4 vCPUs (AMD EPYC), summing to 58 s.", "Together these used 1.9 vCPU-hours."]}}